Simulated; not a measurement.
{"formula": "Ca3AlAs3", "space_group": "Pnma", "property": "lattice thermal conductivity", "of": {"temperature_K": 600}, "method": {"name": "the phonons' Boltzmann equation with three-phonon, four-phonon and isotope scattering, and wave-like tunnelling between branches, on forces from r²SCAN", "program": "The DFT code, phono3py 4.13 and FourPhonon 1.3, with our own scripts for the force constants", "known_error": "In our test of r²SCAN near 300 K on 44 crystals that are bonded in three dimensions, it lay typically 13% above single crystals' measured values and 50% above polycrystals', and one in ten was off by a factor of 2."}, "notes": ["The crystal is taken as perfectly ordered, and any mixing of its elements on one kind of site, as in a solid solution, would usually lower the conductivity, and greatly if their masses differ widely.", "The conductivity is a mean over directions, for the perfect lattice as it is at 0 K, whether or not that survives to this temperature.", "The force constants were fitted to the forces in 50 randomly displaced supercells, with Born charges found by perturbation theory with r²SCAN.", "The strongest bonds set the cubic forces' share, which says little of a loosely held atom.", "The carriers' medians are weighted by the heat that each mode carries, and that of the free path needn't be the product of the other two. These medians follow whichever modes still carry the heat, so more scattering can raise them.", "The carriers' speed along a direction is only its part that way, and the figures that name no direction are of the mean.", "Branches are counted from the lowest at each wavevector.", "The phonons' mesh has 195 wavevectors, and a listed mode's share of the heat is that of all its equivalent wavevectors together. The modes nearest Γ also stand for the longer waves that the mesh misses, so their shares, and those of the lowest frequencies, depend on the mesh.", "Tunnelling between branches is in the conductivity, and is left out of the shares of the heat and of the medians.", "An element's sites are numbered in the order in which the structure lists them.", "Wavevectors q are in the reciprocal axes of the conventional cell."], "caution": "The crystal's structure or ground state is in some doubt; see the notes after the results.", "structure": {"cell": {"a": 12.234, "b": 4.194, "c": 13.418}, "sites": [["Ca", "4c", 0.0678, 0.25, 0.1061], ["Ca", "4c", 0.2725, 0.25, 0.2876], ["Ca", "4c", 0.3526, 0.25, 1.0001], ["Al", "4c", 0.0597, 0.25, 0.7026], ["As", "4c", 0.0416, 0.25, 0.351], ["As", "4c", 0.1022, 0.25, 0.8847], ["As", "4c", 0.2452, 0.25, 0.6251]], "relaxed_in": "r²SCAN", "starting_structure": "a calculated one from the Materials Project"}, "values": {"conductivity_W_per_m_K": 1.3, "conductivity_by_axis_W_per_m_K": {"a": 1.0, "b": 1.9, "c": 0.87}, "isotopically_pure_conductivity_W_per_m_K": 1.3, "conductivity_in_100_nm_grains_W_per_m_K": 1.1, "conductivity_by_axis_within_one_100_nm_grain_W_per_m_K": {"a": 0.9, "b": 1.6, "c": 0.78}, "frequency_below_which_heat_is_carried_in_100_nm_grains_cm-1": {"50%": 62, "90%": 143}, "percent_of_heat_by_the_lowest_three_branches_in_100_nm_grains": 45, "lattice_thermal_diffusivity_mm2_per_s": 0.76, "isochoric_heat_capacity_MJ_per_m3_K": 1.66, "heat_carriers": {"median_free_path_nm": 7.6, "median_speed_km_per_s": 2.4, "median_lifetime_ps": 3.1, "percent_of_heat_capacity_that_carries_half_the_heat": 1.2}, "heat_carriers_along_the_best_direction": {"median_speed_km_per_s": 1.8, "median_lifetime_ps": 2.7, "percent_of_heat_capacity_that_carries_half_the_heat": 1.2}, "heat_carriers_along_the_worst_direction": {"median_speed_km_per_s": 2.1, "median_lifetime_ps": 4.3, "percent_of_heat_capacity_that_carries_half_the_heat": 0.26}, "frequency_below_which_heat_is_carried_cm-1": {"50%": 56, "90%": 134}, "percent_of_heat_by_frequency_cm-1": {"0 to 20": 6, "20 to 40": 28, "40 to 60": 20, "60 to 80": 15, "80 to 100": 10, "100 to 120": 7, "120 to 140": 6, "140 to 160": 2, "160 to 180": 2, "180 to 200": 1, "over 200": 4}, "percent_of_heat_by_branch": {"1": 18, "2": 18, "3": 15, "4": 6, "5": 5, "6": 2, "7 to 84": 36}, "modes_that_carry_the_most_heat": [{"branch": 3, "at": "q = (0, 1/13, 0)", "equivalent_wavevectors": 2, "frequency_cm-1": 34, "speed_km_per_s": 5.4, "lifetime_ps": 17, "percent_of_heat": 5.2}, {"branch": 3, "at": "q = (1/5, 1/13, 0)", "equivalent_wavevectors": 4, "frequency_cm-1": 43, "speed_km_per_s": 5.0, "lifetime_ps": 5.6, "percent_of_heat": 2.5}, {"branch": 1, "at": "q = (1/5, 1/13, 0)", "equivalent_wavevectors": 4, "frequency_cm-1": 23, "speed_km_per_s": 2.7, "lifetime_ps": 17, "percent_of_heat": 2.2}, {"branch": 3, "at": "q = (1/5, 0, 0)", "equivalent_wavevectors": 2, "frequency_cm-1": 25, "speed_km_per_s": 4.5, "lifetime_ps": 12, "percent_of_heat": 2.1}, {"branch": 5, "at": "q = (1/5, 1/13, 1/3)", "equivalent_wavevectors": 8, "frequency_cm-1": 57, "speed_km_per_s": 4.0, "lifetime_ps": 3.3, "percent_of_heat": 2.1}, {"branch": 2, "at": "q = (1/5, 0, 0)", "equivalent_wavevectors": 2, "frequency_cm-1": 17, "speed_km_per_s": 3.0, "lifetime_ps": 24, "percent_of_heat": 1.9}, {"branch": 2, "at": "q = (1/5, 1/13, 1/3)", "equivalent_wavevectors": 8, "frequency_cm-1": 35, "speed_km_per_s": 2.7, "lifetime_ps": 6.4, "percent_of_heat": 1.9}, {"branch": 4, "at": "q = (0, 1/13, 1/3)", "equivalent_wavevectors": 4, "frequency_cm-1": 51, "speed_km_per_s": 4.4, "lifetime_ps": 4.1, "percent_of_heat": 1.8}], "heat_capacity_weighted_anharmonic_linewidth_percent_of_frequency": 3.1, "cubic_forces_at_classical_thermal_displacements_percent_of_harmonic": 27, "four_phonon_percent_of_heat_carrying_phonons_scattering": 12, "tunnelling_percent_of_conductivity": 22}, "ground_state": {"method": "r²SCAN", "program": "dft", "energy_above_hull_meV_per_atom": 0, "magnetic_order": "none"}, "notes_on_the_results": {"notes": ["The conductivity would be 12% higher without four-phonon scattering, and 1% lower in the relaxation-time approximation.", "Our own correction for the longest sound waves, which phono3py's mesh samples poorly, gives 10% of the conductivity.", "The grains' walls are taken to scatter every phonon. The conductivity in grains includes 0.28 W/(m K) of tunnelling, which was calculated again with the walls' scattering added to the modes' widths. The values by axis within one grain include tunnelling.", "Tunnelling isn't calculated again for the mean values without four-phonon scattering and with one isotope of each element, but is held at 0.28 W/(m K).", "By the fitted force constants, the lowest optical mode at Γ is 53 cm⁻¹, moving the atoms mostly along a, with 64% of its kinetic energy on As (30% on As2 and 18% on As3) and 29% on Ca (12% on Ca2 and 12% on Ca1); and the lowest mode of the waves that double the cell, at q = (0, 0, 1/2), is 36 cm⁻¹, moving the atoms mostly along a, with 62% of its kinetic energy on As (22% on As2 and 20% on As3) and 31% on Ca (11% on Ca1 and 11% on Ca2). Under 40 cm⁻¹ the fit can be off by tens of cm⁻¹, and can hide a weak instability. A mode can be low because its atoms are heavy, so these shares needn't show which atom is held most loosely.", "A separate calculation of its harmonic spectrum, by frozen waves, found no imaginary mode at its own wavevectors.", "The remaining notes are on the crystal's structure and ground state.", "Learned potentials relaxed some other structures of this formula and put them higher, and DFT didn't calculate them, so one may still be lower.", "At its size, the gap in r²SCAN is typically 20 to 40% too narrow, by our tests, and can be under half the real one."]}, "run_times": {"this_property": ["Drawing of randomly displaced supercells: 2 s on 4 vCPUs (AMD EPYC).", "r²SCAN single point, 54 runs: from 21 s (84 atoms, 4 k-points) to 91 s (140 atoms, 2×2×2 k-mesh) on 16 vCPUs, summing to 41 min.", "r²SCAN DFPT permittivity and Born charges with their ground state (28 atoms, 40 k-points, 176-point k-mesh for the density and further k-points of its own for the field's response): 9.3 min on 16 vCPUs (AMD EPYC).", "phono3py and FourPhonon, phonon Boltzmann transport with three-phonon scattering and randomly sampled four-phonon processes, after a fit of force constants to given forces (28 atoms, 195 three-phonon q-points): 6.2 min on 16 vCPUs (Intel Xeon).", "Together these used 15 vCPU-hours."]}}